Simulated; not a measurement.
{"material": "amorphous Y₀.₆Al₀.₄O₀.₉₁N₀.₃₉ on Si", "family": "amorphous insulators on silicon, germanium and other cubic channels", "design": {"channel": "Si", "host": "Y", "guest": "Al", "share": 0.4, "nitrogen": 0.3}, "what": "one periodic stack of amorphous Y₀.₆Al₀.₄O₀.₉₁N₀.₃₉ and Si(001), with two interfaces", "formula": "Al21Y32N25O58Si88", "method": "A stack is periodic, with two abrupt interfaces on Si(001), and has no native oxide, interlayer, hydrogen or fixed charge. The insulator has just enough extra anions to take the electrons of the faces' cut bonds. The insulator was melted and quenched between the faces by the learned potential PET-MAD, with every mass set to 25 u, under restraints that keep the channel whole, its back bonds free of anions, the anions apart and the film unpolarised. Then r²SCAN relaxed it for up to about eight steps at one k-point, with the channel's inner planes held, and lined up the two sides by the potentials at their atoms. The insulator's edges are medians over 6 cells of the glass alone, which PET-MAD quenched and r²SCAN relaxed. They are from PBE0 with 1/ε∞ of exact exchange, in one snapshot of PET-MAD's zero-point and 300 K vibrations. The channel's edges are HSE06's at r²SCAN's lattice, with the valence edge raised as spin–orbit coupling raises r²SCAN's. The code is our DFT code, but for the channel's lattice and spin–orbit shift and the glass's ε∞, which are VASP's.", "check_against_measurements": {"summary": "This method failed its check, against internal photoemission from one group on 12 channels and photoemission from seven groups on silicon. Between channels, a change in the insulator's conduction edge over the channel's valence edge was 0.68 eV off (root mean square), where 0.5 was allowed and predicting no change gives 0.70. A change of insulator was 0.69 eV off for electrons, against 0.64, and 0.87 for holes, against 0.92. Without silica, both were about twice as far off as predicting no change. Against internal photoemission, the conduction edges of insulators other than silica lay 0.5 eV too low on silicon, on average, and 0.5 eV too high on germanium. Barriers for holes were 0.7 eV too high on average, and Al₂O₃'s and HfO₂'s on silicon 0.9 to 2.3 eV too high. Nine of the alloy channels weren't compared, SiGe among them. The channel's gap, which the barrier for electrons subtracts, is unchecked, as are the density, the permittivity and the bonds.", "properties": {}}, "caveats": ["The potential feels no long-range field, and it sets where the ions near the interface end up, and so the interface's dipole. Melting eight pairs again in r²SCAN moved their mean barriers by up to 0.7 eV, and the standard errors leave that out.", "A stack has a gap if r²SCAN gives it over 0.3 eV at its one k-point. The others are averaged in, and the mean is unsound if they are the majority.", "By our own rule, a cell is partly crystallised if its cations' strongest Bragg peak is over half a perfect crystal's. Glassy ones have 0.15 to 0.4 of it, and some lie between.", "The hybrid's gaps of these glasses can miss those of real films by about 2 eV either way. Silica's is 9.9 eV against a measured 8.9 (Afanas'ev and Stesmans, 2000)."], "against_photoemission": "This very pair wasn't compared. In the check's Y₂O₃ on Si, the insulator's conduction edge over the channel's valence edge is 0.13 eV below the median of 2 series of measurements (whose values span 0.4 eV), and the barrier for holes is 0.14 eV below the median of 2 series of measurements (whose values span 0.8 eV). Nitrogen moves the valence edge, and this design may miss by another amount.", "this_stack": {"electron_barrier_ev": 0.814, "hole_barrier_ev": 2.36, "r2scan_gap_at_one_k_point_ev": 1.098}, "mean_of_all_stacks": {"electron_barrier_ev": 1.433, "hole_barrier_ev": 1.738, "percent_with_a_gap": 60.0}, "partly_crystallised": false, "strongest_bragg_peak_of_the_cations": 0.206, "mean_atom_of_the_channel_faces": {"bonds_to_insulator_anions": 2.0, "bonds_to_insulator_cations": 0.125, "bonds_along_the_face": 0.0, "share_with_under_four_bonds": 0.0}, "largest_force_left_ev_angstrom": 0.112, "quench_ps": 13.8, "structure_from_learned_potential": {"lattice_angstrom": [[10.88, 0.0, 0.0], [0.0, 10.88, 0.0], [0.0, 0.0, 31.961]], "sites_fractional": [["Si", 0.9725, 0.9771, 0.4201], ["Si", 0.2702, 0.2932, 0.4357], ["Si", 0.9659, 0.4761, 0.423], ["Si", 0.2473, 0.7804, 0.4315], ["Si", 0.4532, 0.9874, 0.4299], ["Si", 0.7527, 0.2767, 0.4253], ["Si", 0.4757, 0.4981, 0.4369], ["Si", 0.777, 0.7702, 0.4273], ["Si", 0.1264, 0.3782, 0.3862], ["Si", 0.3582, 0.1321, 0.3855], ["Si", 0.1207, 0.8751, 0.3808], ["Si", 0.3627, 0.629, 0.3903], ["Si", 0.6183, 0.3984, 0.386], ["Si", 0.8616, 0.1274, 0.3832], ["Si", 0.6157, 0.8772, 0.3907], ["Si", 0.869, 0.6265, 0.3813], ["Si", 0.001, 0.2479, 0.3425], ["Si", 0.2483, 0.0018, 0.3401], ["Si", 0.9997, 0.7464, 0.3395], ["Si", 0.2488, 0.5039, 0.3426], ["Si", 0.4988, 0.2544, 0.3441], ["Si", 0.7398, 0.9968, 0.3422], ["Si", 0.4963, 0.7478, 0.3452], ["Si", 0.7471, 0.5016, 0.3393], ["Si", 0.125, 0.125, 0.2979], ["Si", 0.375, 0.375, 0.2979], ["Si", 0.125, 0.625, 0.2979], ["Si", 0.375, 0.875, 0.2979], ["Si", 0.625, 0.125, 0.2979], ["Si", 0.875, 0.375, 0.2979], ["Si", 0.625, 0.625, 0.2979], ["Si", 0.875, 0.875, 0.2979], ["Si", 0.0, 0.0, 0.2553], ["Si", 0.25, 0.25, 0.2553], ["Si", 0.0, 0.5, 0.2553], ["Si", 0.25, 0.75, 0.2553], ["Si", 0.5, 0.0, 0.2553], ["Si", 0.75, 0.25, 0.2553], ["Si", 0.5, 0.5, 0.2553], ["Si", 0.75, 0.75, 0.2553], ["Si", 0.125, 0.375, 0.2128], ["Si", 0.375, 0.125, 0.2128], ["Si", 0.125, 0.875, 0.2128], ["Si", 0.375, 0.625, 0.2128], ["Si", 0.625, 0.375, 0.2128], ["Si", 0.875, 0.125, 0.2128], ["Si", 0.625, 0.875, 0.2128], ["Si", 0.875, 0.625, 0.2128], ["Si", 0.0, 0.25, 0.1702], ["Si", 0.25, 0.0, 0.1702], ["Si", 0.0, 0.75, 0.1702], ["Si", 0.25, 0.5, 0.1702], ["Si", 0.5, 0.25, 0.1702], ["Si", 0.75, 0.0, 0.1702], ["Si", 0.5, 0.75, 0.1702], ["Si", 0.75, 0.5, 0.1702], ["Si", 0.125, 0.125, 0.1276], ["Si", 0.375, 0.375, 0.1276], ["Si", 0.125, 0.625, 0.1276], ["Si", 0.375, 0.875, 0.1276], ["Si", 0.625, 0.125, 0.1276], ["Si", 0.875, 0.375, 0.1276], ["Si", 0.625, 0.625, 0.1276], ["Si", 0.875, 0.875, 0.1276], ["Si", 0.0093, 0.9945, 0.0868], ["Si", 0.2487, 0.2527, 0.0847], ["Si", 0.0048, 0.5012, 0.0832], ["Si", 0.2546, 0.7478, 0.0827], ["Si", 0.5005, 0.0021, 0.0859], ["Si", 0.7468, 0.2534, 0.085], ["Si", 0.5096, 0.4977, 0.082], ["Si", 0.7509, 0.747, 0.0854], ["Si", 0.1348, 0.3786, 0.0385], ["Si", 0.3737, 0.1258, 0.0438], ["Si", 0.13, 0.877, 0.0402], ["Si", 0.3925, 0.6316, 0.0393], ["Si", 0.6343, 0.3723, 0.0352], ["Si", 0.8876, 0.13, 0.0502], ["Si", 0.6342, 0.8835, 0.0449], ["Si", 0.8823, 0.634, 0.0417], ["Si", 0.9889, 0.2553, 0.0018], ["Si", 0.2646, 0.9955, 0.9978], ["Si", 0.9891, 0.7778, 0.9969], ["Si", 0.2942, 0.478, 0.999], ["Si", 0.483, 0.2513, 0.9978], ["Si", 0.788, 0.9918, 0.0079], ["Si", 0.4954, 0.7981, 0.9981], ["Si", 0.7973, 0.4809, 0.997], ["Y", 0.8199, 0.6651, 0.7602], ["Y", 0.4934, 0.4094, 0.6248], ["Al", 0.0582, 0.6123, 0.8414], ["O", 0.4426, 0.0237, 0.6093], ["Y", 0.2499, 0.1347, 0.6363], ["O", 0.6735, 0.305, 0.6386], ["O", 0.1526, 0.9572, 0.7718], ["O", 0.3919, 0.1216, 0.7517], ["O", 0.9482, 0.3211, 0.8198], ["O", 0.8748, 0.0709, 0.7968], ["N", 0.895, 0.9006, 0.9791], ["O", 0.5761, 0.5219, 0.5718], ["O", 0.5275, 0.5221, 0.6814], ["Al", 0.0231, 0.3409, 0.6817], ["Al", 0.2934, 0.3165, 0.5321], ["Al", 0.608, 0.392, 0.7831], ["Y", 0.2736, 0.0757, 0.8042], ["O", 0.7886, 0.6844, 0.5555], ["O", 0.3183, 0.4848, 0.5431], ["O", 0.4777, 0.43, 0.8986], ["Y", 0.9523, 0.6749, 0.6755], ["N", 0.613, 0.6389, 0.8598], ["Y", 0.1556, 0.4892, 0.5978], ["N", 0.8987, 0.2264, 0.6966], ["Y", 0.7382, 0.8705, 0.9228], ["O", 0.7554, 0.4544, 0.7668], ["O", 0.1091, 0.7702, 0.8418], ["N", 0.4979, 0.5669, 0.4853], ["Al", 0.3281, 0.5513, 0.7923], ["N", 0.6814, 0.9355, 0.5342], ["O", 0.7529, 0.065, 0.9632], ["O", 0.7656, 0.0488, 0.6269], ["O", 0.7981, 0.5392, 0.9502], ["O", 0.6746, 0.2289, 0.4663], ["Al", 0.5138, 0.2433, 0.4784], ["Y", 0.2198, 0.8392, 0.7186], ["Y", 0.7323, 0.9331, 0.7647], ["N", 0.2062, 0.2621, 0.4844], ["O", 0.0308, 0.0511, 0.4605], ["Y", 0.9845, 0.3605, 0.5119], ["N", 0.3154, 0.962, 0.8671], ["Y", 0.4994, 0.0067, 0.541], ["Y", 0.9946, 0.2163, 0.7621], ["O", 0.277, 0.5508, 0.9542], ["O", 0.2898, 0.7046, 0.8967], ["N", 0.4665, 0.2863, 0.5325], ["O", 0.6146, 0.0824, 0.7985], ["O", 0.9584, 0.8746, 0.5398], ["Y", 0.7324, 0.1326, 0.8485], ["N", 0.5539, 0.7923, 0.9483], ["N", 0.057, 0.5329, 0.8921], ["O", 0.2272, 0.724, 0.5844], ["O", 0.6266, 0.9999, 0.8869], ["Al", 0.5344, 0.6703, 0.8068], ["Y", 0.867, 0.2181, 0.6072], ["O", 0.8734, 0.3608, 0.4436], ["N", 0.3452, 0.8907, 0.4519], ["O", 0.2859, 0.2408, 0.893], ["O", 0.621, 0.0403, 0.7136], ["O", 0.235, 0.9285, 0.6576], ["O", 0.3677, 0.7134, 0.8118], ["O", 0.241, 0.042, 0.9491], ["N", 0.9717, 0.4501, 0.6399], ["N", 0.8822, 0.8731, 0.4465], ["Y", 0.3083, 0.683, 0.5224], ["O", 0.8491, 0.7215, 0.8973], ["N", 0.3003, 0.5062, 0.7362], ["O", 0.1653, 0.2543, 0.6871], ["O", 0.4183, 0.2414, 0.6617], ["Y", 0.9472, 0.698, 0.5044], ["Y", 0.6071, 0.71, 0.6923], ["Y", 0.6217, 0.7136, 0.5203], ["Y", 0.0913, 0.8833, 0.5916], ["O", 0.8837, 0.5785, 0.8261], ["O", 0.11, 0.1111, 0.8557], ["Al", 0.1347, 0.5293, 0.7485], ["Y", 0.9153, 0.9957, 0.672], ["Y", 0.1308, 0.3419, 0.8484], ["N", 0.6827, 0.3499, 0.8372], ["O", 0.2053, 0.0287, 0.5476], ["N", 0.4163, 0.3505, 0.4447], ["N", 0.3824, 0.3612, 0.9804], ["Al", 0.9127, 0.0528, 0.9439], ["O", 0.0081, 0.5284, 0.4683], ["O", 0.3847, 0.7333, 0.6889], ["N", 0.627, 0.735, 0.7646], ["O", 0.8864, 0.0118, 0.8914], ["O", 0.0224, 0.424, 0.7317], ["N", 0.941, 0.8223, 0.6319], ["O", 0.3115, 0.5045, 0.6424], ["Al", 0.272, 0.7992, 0.8518], ["O", 0.5979, 0.8082, 0.6332], ["O", 0.823, 0.8144, 0.8183], ["Al", 0.4873, 0.4582, 0.5303], ["Y", 0.4596, 0.983, 0.9204], ["O", 0.8893, 0.363, 0.9918], ["Al", 0.2194, 0.0854, 0.8955], ["O", 0.7558, 0.6883, 0.4701], ["Al", 0.5513, 0.1331, 0.7518], ["O", 0.3821, 0.8998, 0.9878], ["Y", 0.2159, 0.0493, 0.4802], ["N", 0.0444, 0.6919, 0.9577], ["Al", 0.8262, 0.4219, 0.8172], ["Al", 0.165, 0.6278, 0.9249], ["O", 0.171, 0.7369, 0.4748], ["Y", 0.3252, 0.2974, 0.7242], ["O", 0.0061, 0.5385, 0.5506], ["Al", 0.3681, 0.5693, 0.6888], ["O", 0.101, 0.6763, 0.7243], ["Y", 0.462, 0.6288, 0.9198], ["N", 0.8606, 0.8357, 0.7203], ["N", 0.1624, 0.525, 0.8074], ["O", 0.4476, 0.8078, 0.5481], ["Y", 0.855, 0.0094, 0.5042], ["O", 0.0091, 0.172, 0.9593], ["O", 0.1892, 0.2528, 0.7858], ["Y", 0.7518, 0.3829, 0.6974], ["N", 0.4861, 0.4937, 0.8042], ["Y", 0.7664, 0.8584, 0.5942], ["Y", 0.5833, 0.1108, 0.6511], ["Y", 0.8253, 0.5154, 0.5886], ["Al", 0.5718, 0.4666, 0.8557], ["Al", 0.3999, 0.3094, 0.925], ["N", 0.0432, 0.0877, 0.6173], ["O", 0.5781, 0.2925, 0.7413], ["Y", 0.3944, 0.824, 0.6201], ["Al", 0.7747, 0.6897, 0.8508], ["O", 0.959, 0.1631, 0.5375], ["N", 0.1859, 0.2871, 0.5764], ["O", 0.8303, 0.3532, 0.556], ["O", 0.4686, 0.0821, 0.4735], ["Y", 0.9919, 0.942, 0.8326], ["Al", 0.9302, 0.6058, 0.9256], ["O", 0.7765, 0.5901, 0.6935], ["O", 0.4922, 0.1849, 0.9489], ["Al", 0.0977, 0.1448, 0.5656]]}, "structure_after_r2scan": {"lattice_angstrom": [[10.88, 0.0, 0.0], [0.0, 10.88, 0.0], [0.0, 0.0, 31.961]], "sites_fractional": [["Si", 0.9706, 0.9761, 0.419], ["Si", 0.2728, 0.2866, 0.4342], ["Si", 0.9676, 0.475, 0.4215], ["Si", 0.2482, 0.7766, 0.4299], ["Si", 0.4554, 0.9839, 0.4278], ["Si", 0.7559, 0.2725, 0.4229], ["Si", 0.477, 0.4921, 0.4358], ["Si", 0.7755, 0.7668, 0.4268], ["Si", 0.1286, 0.3766, 0.3855], ["Si", 0.36, 0.1297, 0.3845], ["Si", 0.1206, 0.8738, 0.3805], ["Si", 0.3632, 0.6252, 0.39], ["Si", 0.6193, 0.3956, 0.3853], ["Si", 0.8624, 0.1249, 0.3814], ["Si", 0.616, 0.8743, 0.3899], ["Si", 0.8679, 0.6252, 0.3807], ["Si", 0.0013, 0.2479, 0.3417], ["Si", 0.2479, 0.0006, 0.3396], ["Si", 0.9988, 0.7457, 0.3392], ["Si", 0.249, 0.503, 0.3418], ["Si", 0.4992, 0.2534, 0.3431], ["Si", 0.7396, 0.9946, 0.3413], ["Si", 0.4955, 0.7464, 0.3444], ["Si", 0.7468, 0.5001, 0.3387], ["Si", 0.125, 0.125, 0.2979], ["Si", 0.375, 0.375, 0.2979], ["Si", 0.125, 0.625, 0.2979], ["Si", 0.375, 0.875, 0.2979], ["Si", 0.625, 0.125, 0.2979], ["Si", 0.875, 0.375, 0.2979], ["Si", 0.625, 0.625, 0.2979], ["Si", 0.875, 0.875, 0.2979], ["Si", 0.0, 0.0, 0.2553], ["Si", 0.25, 0.25, 0.2553], ["Si", 0.0, 0.5, 0.2553], ["Si", 0.25, 0.75, 0.2553], ["Si", 0.5, 0.0, 0.2553], ["Si", 0.75, 0.25, 0.2553], ["Si", 0.5, 0.5, 0.2553], ["Si", 0.75, 0.75, 0.2553], ["Si", 0.125, 0.375, 0.2128], ["Si", 0.375, 0.125, 0.2128], ["Si", 0.125, 0.875, 0.2128], ["Si", 0.375, 0.625, 0.2128], ["Si", 0.625, 0.375, 0.2128], ["Si", 0.875, 0.125, 0.2128], ["Si", 0.625, 0.875, 0.2128], ["Si", 0.875, 0.625, 0.2128], ["Si", 0.0, 0.25, 0.1702], ["Si", 0.25, 0.0, 0.1702], ["Si", 0.0, 0.75, 0.1702], ["Si", 0.25, 0.5, 0.1702], ["Si", 0.5, 0.25, 0.1702], ["Si", 0.75, 0.0, 0.1702], ["Si", 0.5, 0.75, 0.1702], ["Si", 0.75, 0.5, 0.1702], ["Si", 0.125, 0.125, 0.1276], ["Si", 0.375, 0.375, 0.1276], ["Si", 0.125, 0.625, 0.1276], ["Si", 0.375, 0.875, 0.1276], ["Si", 0.625, 0.125, 0.1276], ["Si", 0.875, 0.375, 0.1276], ["Si", 0.625, 0.625, 0.1276], ["Si", 0.875, 0.875, 0.1276], ["Si", 0.0087, 0.9941, 0.0863], ["Si", 0.2494, 0.2508, 0.0845], ["Si", 0.0054, 0.4985, 0.0829], ["Si", 0.2542, 0.7472, 0.0827], ["Si", 0.5007, 0.0003, 0.0857], ["Si", 0.7474, 0.2526, 0.085], ["Si", 0.5093, 0.4958, 0.0819], ["Si", 0.7526, 0.7441, 0.0852], ["Si", 0.1312, 0.371, 0.0375], ["Si", 0.373, 0.1224, 0.0432], ["Si", 0.1266, 0.8728, 0.0395], ["Si", 0.3871, 0.6244, 0.0389], ["Si", 0.6329, 0.3684, 0.0344], ["Si", 0.8817, 0.1243, 0.0493], ["Si", 0.6299, 0.8761, 0.0444], ["Si", 0.8817, 0.6285, 0.0408], ["Si", 0.9825, 0.2481, 0.0004], ["Si", 0.2638, 0.9899, 0.998], ["Si", 0.9874, 0.7704, 0.9957], ["Si", 0.2904, 0.469, 0.9981], ["Si", 0.4817, 0.2458, 0.9968], ["Si", 0.782, 0.984, 0.0074], ["Si", 0.4906, 0.7875, 0.9979], ["Si", 0.7958, 0.4758, 0.9961], ["Y", 0.8108, 0.6439, 0.7587], ["Y", 0.5018, 0.3985, 0.6251], ["Al", 0.0563, 0.6003, 0.8385], ["O", 0.4491, 0.015, 0.6068], ["Y", 0.2605, 0.1281, 0.6347], ["O", 0.6826, 0.2928, 0.6392], ["O", 0.1216, 0.9801, 0.7708], ["O", 0.3733, 0.0626, 0.745], ["O", 0.9506, 0.3045, 0.8145], ["O", 0.8593, 0.0487, 0.7998], ["N", 0.8898, 0.8921, 0.9789], ["O", 0.5714, 0.5145, 0.5708], ["O", 0.5327, 0.5149, 0.6795], ["Al", 0.0338, 0.3218, 0.6822], ["Al", 0.2982, 0.3019, 0.5305], ["Al", 0.5977, 0.3702, 0.7812], ["Y", 0.2703, 0.0616, 0.8043], ["O", 0.7955, 0.6736, 0.5545], ["O", 0.3161, 0.4708, 0.5414], ["O", 0.4754, 0.4152, 0.8963], ["Y", 0.9618, 0.6817, 0.6801], ["N", 0.612, 0.6239, 0.8579], ["Y", 0.1627, 0.4654, 0.5971], ["N", 0.917, 0.2062, 0.7031], ["Y", 0.7311, 0.8534, 0.9241], ["O", 0.7463, 0.4284, 0.762], ["O", 0.1081, 0.7585, 0.8391], ["N", 0.4959, 0.5588, 0.4848], ["Al", 0.3264, 0.5393, 0.7902], ["N", 0.6849, 0.9278, 0.5333], ["O", 0.7453, 0.0543, 0.9623], ["O", 0.773, 0.0406, 0.6266], ["O", 0.794, 0.5381, 0.9495], ["O", 0.6803, 0.2235, 0.4641], ["Al", 0.5194, 0.2355, 0.4761], ["Y", 0.2506, 0.8497, 0.717], ["Y", 0.7288, 0.9131, 0.7642], ["N", 0.2083, 0.2541, 0.4827], ["O", 0.0267, 0.0514, 0.4596], ["Y", 0.9869, 0.3536, 0.509], ["N", 0.307, 0.9481, 0.8666], ["Y", 0.5016, 0.9958, 0.5385], ["Y", 0.0011, 0.1635, 0.7661], ["O", 0.2701, 0.5405, 0.9532], ["O", 0.2891, 0.6889, 0.8948], ["N", 0.4706, 0.2768, 0.5297], ["O", 0.5966, 0.0525, 0.798], ["O", 0.959, 0.8687, 0.5395], ["Y", 0.7165, 0.1127, 0.8476], ["N", 0.5455, 0.7782, 0.9475], ["N", 0.0536, 0.5246, 0.8897], ["O", 0.2343, 0.7174, 0.5827], ["O", 0.6189, 0.9786, 0.8867], ["Al", 0.5318, 0.6551, 0.8056], ["Y", 0.8737, 0.2144, 0.6033], ["O", 0.8761, 0.3577, 0.4407], ["N", 0.3468, 0.8877, 0.4487], ["O", 0.2841, 0.2281, 0.8912], ["O", 0.6172, 0.021, 0.7121], ["O", 0.2462, 0.9202, 0.6549], ["O", 0.3656, 0.703, 0.8098], ["O", 0.2383, 0.0331, 0.9487], ["N", 0.9654, 0.397, 0.6347], ["N", 0.8807, 0.8709, 0.4449], ["Y", 0.3081, 0.6711, 0.5207], ["O", 0.8488, 0.7136, 0.8943], ["N", 0.3042, 0.4951, 0.7338], ["O", 0.1784, 0.2484, 0.6847], ["O", 0.4275, 0.2301, 0.661], ["Y", 0.947, 0.6929, 0.5034], ["Y", 0.615, 0.7005, 0.6884], ["Y", 0.6225, 0.6985, 0.5213], ["Y", 0.0974, 0.873, 0.5911], ["O", 0.8764, 0.5572, 0.8231], ["O", 0.104, 0.1013, 0.8552], ["Al", 0.1406, 0.5348, 0.7433], ["Y", 0.9213, 0.9932, 0.6702], ["Y", 0.1286, 0.332, 0.8452], ["N", 0.6782, 0.3322, 0.8342], ["O", 0.2046, 0.0158, 0.5443], ["N", 0.4205, 0.3425, 0.4422], ["N", 0.3837, 0.357, 0.9784], ["Al", 0.9047, 0.0424, 0.9437], ["O", 0.0074, 0.5246, 0.4675], ["O", 0.3948, 0.7262, 0.6857], ["N", 0.6232, 0.7175, 0.7622], ["O", 0.8783, 0.9992, 0.8915], ["O", 0.0208, 0.4541, 0.7187], ["N", 0.9485, 0.8133, 0.6315], ["O", 0.3181, 0.4957, 0.6403], ["Al", 0.2707, 0.7849, 0.8508], ["O", 0.6048, 0.7941, 0.6285], ["O", 0.8222, 0.793, 0.8152], ["Al", 0.4858, 0.4483, 0.5294], ["Y", 0.4517, 0.9674, 0.9207], ["O", 0.8884, 0.3589, 0.9879], ["Al", 0.2145, 0.075, 0.8948], ["O", 0.7551, 0.6851, 0.4698], ["Al", 0.5315, 0.0972, 0.7507], ["O", 0.3803, 0.8931, 0.9877], ["Y", 0.2135, 0.0407, 0.4775], ["N", 0.041, 0.6874, 0.9551], ["Al", 0.8228, 0.3988, 0.8127], ["Al", 0.1612, 0.6183, 0.9232], ["O", 0.1731, 0.7338, 0.4735], ["Y", 0.3305, 0.2841, 0.7259], ["O", 0.0162, 0.5271, 0.5506], ["Al", 0.3738, 0.5614, 0.6871], ["O", 0.1299, 0.6908, 0.7221], ["Y", 0.456, 0.6096, 0.9213], ["N", 0.8565, 0.8194, 0.7193], ["N", 0.1582, 0.516, 0.8029], ["O", 0.4493, 0.7978, 0.5449], ["Y", 0.8568, 0.004, 0.5038], ["O", 0.0014, 0.1631, 0.958], ["O", 0.2032, 0.2425, 0.7858], ["Y", 0.7826, 0.3746, 0.6933], ["N", 0.4829, 0.4807, 0.8028], ["Y", 0.776, 0.8506, 0.5923], ["Y", 0.5895, 0.099, 0.6499], ["Y", 0.8397, 0.5065, 0.588], ["Al", 0.5706, 0.4533, 0.8538], ["Al", 0.3972, 0.2972, 0.9238], ["N", 0.0484, 0.0757, 0.6164], ["O", 0.5365, 0.2606, 0.7472], ["Y", 0.4002, 0.8122, 0.6169], ["Al", 0.7727, 0.6723, 0.8491], ["O", 0.9652, 0.1587, 0.5372], ["N", 0.2009, 0.2676, 0.5765], ["O", 0.8309, 0.3501, 0.552], ["O", 0.4753, 0.0745, 0.4713], ["Y", 0.9826, 0.9252, 0.8358], ["Al", 0.9278, 0.5986, 0.9238], ["O", 0.7852, 0.5795, 0.688], ["O", 0.4894, 0.1752, 0.9483], ["Al", 0.1037, 0.1323, 0.5648]]}, "definitions": "The barrier for holes is the channel's valence edge less the insulator's, and that for electrons is the insulator's conduction edge less the channel's. By our own rule, the glass's valence edge passes over one filled level for every 20 anions, which in oxides usually puts it 0.2 to 0.7 eV under the highest, and with nitrogen can put it further. Its conduction edge passes over up to as many empty levels that are spread over fewer than ten atoms.", "run_times": ["r²SCAN and HSE06 on the channel's crystal in our DFT code (8 atoms): 26 s on 16 vCPUs (Intel Xeon).", "melt, quench and vibrations of the glass with PET-MAD, 6 runs (115 atoms): 888 to 2,512 s each on 4 vCPUs (AMD EPYC, Intel Xeon).", "r²SCAN relaxation of the glass in our DFT code, 6 runs (115 atoms): 103 to 400 s each on 16 vCPUs (AMD EPYC, Intel Xeon).", "levels of the glass in our DFT code, once with HSE06 and twice with dielectric-dependent PBE0, 6 runs (115 atoms): 204 to 385 s each on 16 vCPUs (AMD EPYC, Intel Xeon).", "melt and quench of the insulator on the channel with PET-MAD, 10 runs (224 atoms): 1,008 to 1,258 s each on 16 vCPUs (AMD EPYC).", "r²SCAN relaxation of the stack in our DFT code, 10 runs (224 atoms): 82 to 234 s each on 16 vCPUs (AMD EPYC, Intel Xeon)."]}